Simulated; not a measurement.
{"formula": "CsLiPaS3", "space_group": "Cmcm", "property": "Bader charges", "method": {"name": "r²SCAN+rVV10, with Bader's analysis of the density", "program": "our DFT code", "known_error": "In our tests on over 100 crystals, our DFT code's and VASP's mean charges of an element differed by 0.01 e in the median, and by about 0.3 e at most, in perchlorates, where our DFT code's match a calculation with all the electrons."}, "notes": ["Sites are numbered by element in the order of the structure's list, and are given only where an element's atoms differ by 0.05 e or more.", "A Bader charge is not an oxidation state: in a salt it's usually smaller, and in an alloy it also counts how the atoms share the space.", "Our own script averages the atoms' charges, and gives any maximum of the density on a bond between two like atoms of a non-metal or metalloid to those atoms.", "The values leave out spin–orbit coupling.", "The remaining notes are on the crystal's structure and ground state.", "Few compounds of Pa have been made, so a missing competing phase is likelier than usual.", "A partly filled 5f shell has several states in r²SCAN, and a calculation can end in one that is up to 0.1 eV per atom above the lowest, with another gap and another ranking of the magnetic orders.", "r²SCAN puts the filled 5f levels of protactinium too high and the empty ones too low, so the real gap may be much wider than r²SCAN's.", "With spin–orbit coupling a gap in r²SCAN+rVV10 is usually too narrow, so it needn't be nearer the real one than the gap without.", "r²SCAN+rVV10 can choose the wrong magnetic order, or give one to a crystal that really has none."], "caution": "The crystal's structure or ground state is in some doubt; see the notes after the results.", "structure": {"cell": {"a": 4.138, "b": 14.839, "c": 10.675}, "sites": [["Cs", "4c", 0, 0.2618, 0.25], ["Li", "4c", 0, 0.5406, 0.25], ["Pa", "4a", 0, 0, 0], ["S", "4c", 0, 0.9548, 0.25], ["S", "8f", 0, 0.3836, 0.5504]], "relaxed_in": "r²SCAN+rVV10", "starting_structure": "a calculated one from the Open Quantum Materials Database"}, "values": {"mean_charges_e": {"Cs": 0.82, "Li": 0.87, "Pa": 2.23, "S": -1.3}, "charges_of_unlike_sites_e": {"S1": -1.35, "S2": -1.28}, "mean_basin_volumes_Å3": {"Cs": 37.2, "Li": 3.4, "Pa": 20.5, "S": 34.2}}, "ground_state": {"method": "r²SCAN+rVV10", "program": "our DFT code", "energy_above_hull_meV_per_atom": 0, "magnetic_order": "antiferromagnetic", "kind_of_order_is_decided_in_this_method": false}, "notes_on_the_results": {"notes": ["The remaining notes are on the crystal's structure and ground state.", "The ground state's moments on protactinium are the spins alone, without the orbital moments that spin–orbit coupling brings. The real moments on protactinium, and their order, may be quite different, or they may vanish.", "The magnetic order is undecided, since the states that were compared may fill their orbitals differently."]}, "run_times": {"this_property": ["Our DFT code, r²SCAN+rVV10 single point with Bader charges (24 atoms, 60 k-points, spin-polarised): 2.7 min on 16 vCPUs (Intel Xeon)."]}}